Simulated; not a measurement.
{"formula": "C16H18FN", "space_group": "C2", "property": "effective masses", "method": {"name": "r²SCAN+rVV10 without spin–orbit coupling or phonons, as the bare bands' conductivity masses, averaged over each edge's carriers at 300 K", "program": "The DFT code and BoltzTraP2 26.3.1", "known_error": "We have no test on crystals of molecules or on bands as narrow as its electrons', whose masses depend strongly on the functional, and whose real carriers often hop as small polarons."}, "notes": ["A carrier's mass is the harmonic mean over directions.", "The distance to the next band is the least at one k-point, among the states within 0.1 eV of the edge.", "A density-of-states mass gives the effective density of states at 300 K, and can lie under the conductivity mass where a band isn't parabolic.", "Values are capped at 50 mₑ. A heavier mass is only rough, and the interpolation's noise can make it far too light.", "Coordinates of k are in the reciprocal axes of the conventional cell.", "The remaining notes are on the crystal's structure and ground state.", "In a crystal of molecules, the gap in r²SCAN+rVV10 was typically 35 to 45% narrower than by G₀W₀ in our tests."], "values": {"electron_mass_mₑ": 13, "electron_masses_by_direction_mₑ": {"along b": 5.0, "at 4° from a": "over 50", "at 4° from the normal to the ab plane": "over 50"}, "electron_density_of_states_mass_mₑ": 9.4, "effective_density_of_conduction_states_at_300_K_per_cm3": 7.3e+20, "conduction_bottom_at": "zone-boundary point k = (1, 0, 0)", "distance_to_the_next_conduction_band_eV": 0.01, "hole_mass_mₑ": 3.0, "hole_masses_by_direction_mₑ": {"along b": 1.0, "along a": 42, "normal to the ab plane": "over 50"}, "hole_density_of_states_mass_mₑ": 4.8, "effective_density_of_valence_states_at_300_K_per_cm3": 2.6e+20, "valence_top_at": "zone-boundary point k = (0, 0, 0.5)", "distance_to_the_next_valence_band_eV": 0.1}, "structure": {"cell": {"a": 10.491, "b": 6.708, "c": 18.106, "beta": 99.84}, "sites": [["C", "4c", 0.0741, 0.0058, 0.3073], ["C", "4c", 0.1025, 0.6944, 0.9158], ["C", "4c", 0.132, 0.8482, 0.8703], ["C", "4c", 0.1264, 0.7866, 0.4449], ["C", "4c", 0.1519, 0.2731, 0.5837], ["C", "4c", 0.1459, 0.8035, 0.3055], ["C", "4c", 0.1479, 0.2433, 0.1081], ["C", "4c", 0.1844, 0.5, 0.7364], ["C", "4c", 0.1748, 0.0903, 0.0623], ["C", "4c", 0.1987, 0.5652, 0.9498], ["C", "4c", 0.1913, 0.0727, 0.3659], ["C", "4c", 0.2023, 0.6444, 0.676], ["C", "4c", 0.2118, 0.8485, 0.3887], ["C", "4c", 0.2352, 0.187, 0.8006], ["C", "4c", 0.2438, 0.8319, 0.2545], ["C", "4c", 0.2413, 0.3775, 0.143], ["H", "4c", -0.0152, 0.9936, 0.3299], ["H", "4c", 0.0029, 0.6714, 0.9228], ["H", "4c", 0.0296, 0.8505, 0.4326], ["H", "4c", 0.0558, 0.9439, 0.8422], ["H", "4c", 0.0562, 0.0913, 0.2552], ["H", "4c", 0.0841, 0.3105, 0.621], ["H", "4c", 0.0912, 0.6654, 0.2939], ["H", "4c", 0.098, -0.0083, 0.0371], ["H", "4c", 0.1145, 0.335, 0.5284], ["H", "4c", 0.1102, 0.663, 0.6376], ["H", "4c", 0.1122, 0.5293, 0.7715], ["H", "4c", 0.1169, 0.6241, 0.4465], ["H", "4c", 0.1523, 0.1107, 0.5778], ["H", "4c", 0.1698, 0.8357, 0.5012], ["H", "4c", 0.1748, 0.1777, 0.4095], ["H", "4c", 0.1759, 0.4426, 0.9842], ["H", "4c", 0.165, 0.2289, 0.8363], ["H", "4c", 0.2268, 0.792, 0.7007], ["N", "4c", 0.2055, 0.5181, 0.192], ["F", "4c", 0.0248, 0.267, 0.1192]], "relaxed_in": "r²SCAN+rVV10", "starting_structure": "a measured one from the Crystallography Open Database"}, "ground_state": {"method": "r²SCAN+rVV10", "program": "dft", "energy_above_hull_meV_per_atom": 211, "magnetic_order": "none"}, "notes_on_the_results": {"notes": ["Electrons, whose edge lies at the zone-boundary point k = (1, 0, 0): 4.97 mₑ along b, 51 at 4° from a and 110 at 4° from the normal to the ab plane, with a harmonic mean of 13.1. Their density-of-states mass, with all bands and valleys, is 9.44 mₑ. At the edge's own wavevector, the next band lies 0.04 eV higher. Among the states within 0.1 eV of the edge, that vertical distance falls to about 0.01 eV.", "Holes, whose edge lies at the zone-boundary point k = (0, 0, 0.5): 1.01 mₑ along b, 42.2 along a and 2100 normal to the ab plane, with a harmonic mean of 2.96. Their density-of-states mass, with all bands and valleys, is 4.79 mₑ. At the edge's own wavevector, the next band lies 0.12 eV lower. Among the states within 0.1 eV of the edge, that vertical distance falls to about 0.10 eV.", "The remaining notes are on the crystal's structure and ground state.", "Its volume ends 6% smaller than in the measured structure from which it began. The calculation leaves out thermal and zero-point expansion."]}, "run_times": {"this_property": ["r²SCAN+rVV10 single point with band energies, 5 runs (72 atoms, 15 k-points): from 15 s (bands at 31 k-points) to 5.9 min (bands at 320 k-points) on 16 vCPUs, summing to 13 min.", "BoltzTraP2, band interpolation and Boltzmann transport (72 atoms, 4 bands, 438 irreducible k-points): 3 s on 4 vCPUs (AMD EPYC).", "Together these used 3.4 vCPU-hours."]}}